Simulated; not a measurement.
{"formula": "MgFeP2O7", "space_group": "P-1", "property": "effective masses", "method": {"name": "r²SCAN+U without spin–orbit coupling or phonons, as the bare bands' conductivity masses, averaged over each edge's carriers at 300 K", "program": "The DFT code and BoltzTraP2 26.3.1"}, "notes": ["A carrier's mass is the harmonic mean over directions.", "The distance to the next band is the least at one k-point, among the states within 0.1 eV of the edge.", "The moments are held in their order, which a real crystal may have lost at 300 K. Another order, even of nearly the same energy, can halve or double a heavy mass.", "Values are capped at 50 mₑ. A heavier mass is only rough, and the interpolation's noise can make it far too light.", "These masses can depend strongly on the U, and with the same U two codes differed by a quarter in one of our tests. Real carriers in such a crystal may hop as small polarons, which are left out.", "The remaining notes are on the crystal's structure and ground state.", "In our tests on oxides, the gap in r²SCAN with a U missed measured ones by 0.5 eV on average, and was about as often too wide as too narrow.", "r²SCAN+U can choose the wrong magnetic order, or give one to a crystal that really has none."], "caution": "Some of these results are doubtful; see the notes after them.", "structure": {"cell": {"a": 5.495, "b": 6.365, "c": 7.343, "alpha": 82.12, "beta": 86.42, "gamma": 72.25}, "sites": [["Mg", "2i", 0.1707, 0.3442, 0.3487], ["Fe", "2i", 0.2384, 0.8435, 0.8028], ["P", "2i", 0.2763, 0.8016, 0.3879], ["P", "2i", 0.3067, 0.3182, 0.908], ["O", "2i", 0.1092, 0.649, 0.4314], ["O", "2i", 0.1245, 0.0422, 0.3309], ["O", "2i", 0.1406, 0.549, 0.8294], ["O", "2i", 0.1918, 0.1356, 0.8887], ["O", "2i", 0.3892, 0.3145, 0.1029], ["O", "2i", 0.4319, 0.7201, 0.2084], ["O", "2i", 0.4577, 0.7785, 0.544]], "relaxed_in": "r²SCAN+U (U = 2.5 eV on Fe)", "starting_structure": "a calculated one from the Materials Project"}, "values": {"electron_mass_mₑ": "over 50", "electron_masses_by_direction_mₑ": {"at 20° from [1−10]": "over 50", "at 21° from the normal to the ab plane": "over 50", "at 7° from [110]": "over 50"}, "electron_density_of_states_mass_mₑ": 16, "effective_density_of_conduction_states_at_300_K_per_cm3": 1.5e+21, "distance_to_the_next_conduction_band_of_its_spin_eV": 0.04, "hole_mass_mₑ": "over 50", "hole_masses_by_direction_mₑ": {"at 2° from c": "over 50", "at 6° from [1−10]": "over 50", "at 11° from [110]": "over 50"}, "hole_density_of_states_mass_mₑ": 24, "effective_density_of_valence_states_at_300_K_per_cm3": 3e+21, "distance_to_the_next_valence_band_of_its_spin_eV": 0.0}, "ground_state": {"method": "r²SCAN+U", "program": "dft", "energy_above_hull_meV_per_atom": 0, "magnetic_order": "antiferromagnetic"}, "notes_on_the_results": {"notes": ["Electrons: 69 mₑ at 20° from [1−10], 150 at 21° from the normal to the ab plane and 360 at 7° from [110], with a harmonic mean of 120. Their density-of-states mass, with all bands and valleys, is 15.6 mₑ. At the edge's own wavevector, the next band of its spin lies 0.08 eV higher. Among the states within 0.1 eV of the edge, that vertical distance falls to about 0.04 eV.", "Holes: 55 mₑ at 2° from c, 170 at 6° from [1−10] and 20000 at 11° from [110], with a harmonic mean of 120. Their density-of-states mass, with all bands and valleys, is 24.2 mₑ. At the edge's own wavevector, the next band of its spin lies 0.05 eV lower. Among the states within 0.1 eV of the edge, that vertical distance falls to zero.", "The magnetic cell is twice as large as the crystal's primitive cell. That folds the bands, so the next band can be the same one, brought from another wavevector."], "on_the_method": {"known_error": "We have no test on magnets or on bands as narrow as its electrons' and holes', whose masses depend strongly on the functional and the U, and whose real carriers often hop as small polarons."}}, "run_times": {"this_property": ["r²SCAN+U single point with band energies, 4 runs (44 atoms, 84 k-points, spin-polarised): from 50 s (bands at 61 k-points) to 3.0 min (bands at 320 k-points) on 16 vCPUs (AMD EPYC), summing to 7.0 min.", "BoltzTraP2, band interpolation and Boltzmann transport (44 atoms, 16 bands, 68 irreducible k-points): 6 s on 4 vCPUs (AMD EPYC).", "Together these used 1.9 vCPU-hours."]}}